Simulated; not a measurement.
{"material": "amorphous SiO₂/largely crystalline HfO₂ with an oxide layer of 75% Zr and 25% B", "family": "dipole layers between amorphous silica and largely crystalline hafnia", "design": {"dopant": "B", "codopant": "Zr", "share": 75}, "added_cations_1e14_per_cm2": {"B": 1.81, "Zr": 5.44}, "method": "Learned potentials made this structure. NEP89 quenched the two films, and PET-MAD relaxed them, and then, with every mass set to 25 u, melted the middle of the stack at 5000 K, held it at 3200 K for 4.5 ps, cooled it to 1400 K in 9 ps and then to 100 K, and relaxed it. r²SCAN at 500 eV (PAW, Γ point, dipole correction) then relaxed it for up to 12 steps, towards 0.12 eV/Å. Atoms tagged 0 stayed where the potentials put them, and those tagged 2 moved as one body. The undoped stacks' and crystalline oxides' values were calculated beforehand in the DFT code, with the same PAW files. A threshold shift is the vacuum step of a blank, which is the same stack with a layer of HfO₂, less this stack's.", "check_against_measurements": "This method missed its check: for six elements, differences between mean shifts were 0.32 V off, where 0.25 was allowed and predicting no change gives 0.44. That supports a large change's direction, and not its size. The other quantities are unchecked. No measured shift was compared for B. No measured shift was compared for Zr.", "limits": "There is no silicon channel, gate metal or fixed charge, and the layer was put at the interface by hand. The potentials have no explicit long-range electrostatics. PET-MAD's energies favour large dipoles more than r²SCAN's do, so it probably exaggerates differences between layers. The slab's free faces can set its gap. The melt's height is fixed by an assumed volume for each oxide, which the added thickness mostly repeats.", "note": "This is one small glass. Its step scatters from glass to glass by 0.6 to 1.2 V, depending on the layer, so only the mean of many is a prediction. A state's shares are as the DFT code divides it among the atoms, and another division would give other shares.", "zero_of_the_shifts": "The blank only adds HfO₂ to HfO₂, which should shift nothing, yet its vacuum step lies 0.26 ± 0.05 V from that of the stack with no layer, for an unknown cause. So the zero of these shifts is unsure by about that much, and those from the blank were mostly more negative than the measured ones. This layer's mean shift is negative from the blank and positive from the stack with no layer, so the calculation doesn't show which way it moves a threshold.", "threshold_shift_of_all_cells_V": {"mean": -0.106, "standard_error": 0.074, "cells": 128, "mean_from_the_stack_with_no_layer": 0.158}, "r2SCAN": {"vacuum_step_hafnia_less_silica_eV": -0.891, "slab_gap_eV": 3.718, "highest_filled_state_shares": {"O": 0.95, "Si": 0.0, "Hf": 0.05, "Zr": 0.0, "B": 0.0}, "lowest_empty_state_shares": {"O": 0.31, "Si": 0.02, "Hf": 0.08, "Zr": 0.58, "B": 0.01}, "threshold_shift_V": -1.112, "largest_force_left_eV_per_angstrom": 0.067, "dopants": {"B": {"effective_coordination_number": 3.49, "oxygen_bond_angstrom": 1.427, "share_of_its_oxygens_on_Si": 0.29, "share_of_its_oxygens_on_Hf": 0.86}, "Zr": {"effective_coordination_number": 5.1, "oxygen_bond_angstrom": 2.077, "share_of_its_oxygens_on_Si": 0.43, "share_of_its_oxygens_on_Hf": 0.67}}, "Si_O_Si_bridges": 38, "oxygens_on_one_Si": 19, "O_O_bonds": 0}, "structure_from_the_learned_potentials": {"cell_angstrom": [10.5, 10.5, 30.0], "elements": "O O Si O Si Si Si O O O O Si O O O O O O O Si O Si O Si O Si Si O O Si O Si O O O O O Si O O Si O Si Si O O Si O O O O Si Si O O O Si O Si O O O O O O O O Si O Si Si O Hf O O Hf O Hf O O Hf O Hf O O O O O Hf Hf O O Hf O O O O Hf O O Hf O O O O O O O Hf Hf O O O O Hf O Hf O Hf Hf O O Hf Hf Hf O O Hf O O Hf O Hf O O O O Hf O Hf O O O O O O O Zr Zr O Zr O O Zr O O Zr O O O B O O Zr O O B", "tags": "01110001101101101001010101101101101111000100010111111011000110001001110122111111122221211221121121211211112212212122222112221121222221112211212111111111111111111111111", "positions_angstrom": [[1.367, 3.552, 9.358], [1.998, 4.492, 13.882], [6.769, 5.045, 9.935], [6.138, 6.88, 15.637], [2.68, 0.043, 7.563], [1.785, 3.06, 7.861], [7.221, 2.867, 6.246], [5.174, 10.396, 13.967], [4.468, 0.815, 16.889], [1.906, 1.447, 7.794], [7.692, 1.506, 10.709], [2.815, 9.402, 12.152], [5.672, 4.278, 8.95], [1.147, 9.602, 12.146], [6.106, 5.08, 13.41], [3.459, 10.0, 8.909], [0.539, 5.821, 18.349], [0.466, 3.497, 6.936], [2.461, 7.602, 8.888], [0.994, 1.936, 16.279], [6.526, 1.433, 5.845], [9.454, 7.195, 12.922], [8.234, 2.994, 7.599], [7.575, 10.41, 10.758], [9.153, 5.465, 6.869], [6.329, 6.438, 12.541], [9.474, 1.586, 19.591], [6.089, 9.77, 7.079], [8.983, 9.862, 11.355], [5.171, 0.479, 12.468], [8.081, 5.749, 9.187], [10.393, 9.135, 11.12], [2.282, 2.908, 16.009], [5.876, 3.805, 6.459], [3.749, 0.772, 19.311], [6.262, 10.053, 11.649], [6.104, 6.177, 10.929], [0.77, 2.991, 10.728], [10.291, 7.312, 8.182], [7.688, 7.738, 7.657], [4.943, 3.433, 7.77], [7.732, 2.489, 13.216], [8.811, 6.591, 7.99], [9.366, 3.856, 6.716], [3.839, 0.305, 6.415], [3.463, 8.403, 11.055], [5.399, 0.698, 6.811], [0.442, 1.545, 11.039], [4.074, 4.584, 15.747], [10.29, 5.946, 13.54], [2.822, 8.914, 13.75], [2.504, 4.436, 15.425], [7.042, 2.548, 11.773], [5.242, 8.067, 8.869], [7.276, 3.943, 11.003], [0.735, 0.834, 15.079], [3.756, 8.474, 9.44], [8.5, 3.417, 5.327], [6.584, 8.789, 8.246], [6.115, 9.297, 16.264], [10.124, 7.566, 11.476], [1.533, 9.385, 7.266], [3.312, 3.668, 7.56], [7.314, 9.8, 9.295], [10.088, 3.362, 13.948], [0.505, 9.265, 9.659], [5.182, 1.82, 8.002], [0.469, 4.482, 13.282], [5.511, 2.031, 12.098], [8.072, 0.347, 17.312], [1.046, 8.33, 8.445], [0.639, 4.275, 11.666], [8.462, 9.692, 23.139], [4.964, 0.627, 24.666], [5.879, 4.636, 17.816], [4.849, 8.606, 14.766], [1.284, 1.063, 17.603], [4.67, 5.359, 19.327], [0.62, 8.561, 16.244], [4.69, 6.969, 20.77], [7.26, 7.812, 16.93], [10.209, 5.56, 22.857], [1.458, 4.44, 23.143], [3.212, 0.304, 22.854], [3.21, 5.551, 22.848], [0.25, 8.44, 18.476], [10.212, 0.309, 22.846], [2.889, 8.928, 18.805], [10.165, 5.491, 20.139], [6.712, 7.027, 24.239], [1.46, 0.626, 24.667], [1.633, 5.632, 16.161], [1.996, 7.327, 17.446], [1.457, 3.068, 24.617], [1.327, 4.272, 20.924], [6.634, 5.736, 19.956], [4.957, 3.069, 24.621], [6.681, 7.685, 20.577], [3.21, 3.025, 22.661], [8.849, 7.124, 20.226], [6.554, 0.628, 20.476], [8.459, 5.879, 24.673], [3.569, 8.258, 16.419], [10.431, 2.912, 19.659], [1.595, 9.46, 20.983], [1.838, 1.927, 20.583], [10.21, 8.282, 22.66], [6.711, 8.28, 22.656], [2.856, 7.768, 20.59], [10.212, 7.03, 24.245], [4.961, 5.878, 24.662], [8.83, 9.359, 17.243], [10.212, 3.033, 22.659], [8.897, 1.504, 18.092], [3.212, 7.024, 24.236], [3.211, 8.277, 22.652], [10.212, 1.776, 24.241], [6.713, 0.308, 22.849], [6.712, 1.774, 24.244], [3.852, 2.491, 20.573], [5.946, 2.351, 19.172], [8.462, 0.626, 24.667], [1.461, 9.691, 23.138], [3.211, 1.774, 24.245], [10.088, 8.684, 20.508], [5.468, 9.404, 20.52], [8.46, 8.321, 24.612], [1.858, 0.207, 19.271], [4.96, 8.319, 24.61], [8.463, 3.068, 24.614], [4.96, 4.436, 23.142], [6.712, 5.555, 22.851], [8.461, 4.443, 23.144], [10.285, 0.24, 19.875], [3.62, 3.599, 18.755], [9.256, 7.15, 16.869], [1.463, 8.32, 24.611], [4.962, 9.69, 23.138], [5.08, 1.345, 21.504], [4.889, 2.716, 17.38], [1.463, 5.878, 24.668], [4.831, 4.22, 20.983], [6.706, 3.029, 22.664], [8.208, 4.695, 15.677], [3.042, 6.449, 18.889], [10.26, 3.011, 16.447], [7.886, 6.915, 12.787], [4.786, 9.734, 17.946], [9.912, 5.058, 16.851], [6.184, 7.863, 18.534], [6.091, 4.856, 15.37], [8.196, 1.89, 20.512], [3.611, 0.286, 11.972], [0.864, 9.468, 14.468], [5.34, 7.567, 13.146], [6.817, 0.056, 18.363], [8.433, 2.693, 15.011], [8.632, 4.491, 21.056], [9.762, 8.507, 13.858], [8.183, 9.51, 20.958], [9.988, 8.402, 17.233], [1.0, 6.997, 20.722], [8.095, 0.87, 15.81], [7.348, 3.934, 19.613], [6.298, 2.893, 15.862], [8.826, 4.646, 18.479], [1.024, 3.02, 20.475]]}, "structure_after_r2SCAN": {"cell_angstrom": [10.5, 10.5, 30.0], "elements": "O O Si O Si Si Si O O O O Si O O O O O O O Si O Si O Si O Si Si O O Si O Si O O O O O Si O O Si O Si Si O O Si O O O O Si Si O O O Si O Si O O O O O O O O Si O Si Si O Hf O O Hf O Hf O O Hf O Hf O O O O O Hf Hf O O Hf O O O O Hf O O Hf O O O O O O O Hf Hf O O O O Hf O Hf O Hf Hf O O Hf Hf Hf O O Hf O O Hf O Hf O O O O Hf O Hf O O O O O O O Zr Zr O Zr O O Zr O O Zr O O O B O O Zr O O B", "tags": "01110001101101101001010101101101101111000100010111111011000110001001110122111111122221211221121121211211112212212122222112221121222221112211212111111111111111111111111", "positions_angstrom": [[1.367, 3.552, 9.358], [2.321, 4.516, 13.848], [6.801, 5.006, 9.936], [6.438, 6.816, 15.626], [2.68, 0.043, 7.563], [1.785, 3.06, 7.861], [7.221, 2.867, 6.246], [5.327, 10.383, 14.005], [4.813, 0.773, 16.847], [1.906, 1.447, 7.794], [7.84, 1.448, 10.734], [2.936, 9.406, 12.172], [5.672, 4.278, 8.95], [1.265, 9.598, 12.146], [6.301, 5.023, 13.425], [3.459, 10.0, 8.909], [0.898, 5.787, 18.316], [0.466, 3.497, 6.936], [2.461, 7.602, 8.888], [1.272, 1.884, 16.263], [6.526, 1.433, 5.845], [9.649, 7.132, 12.946], [8.234, 2.994, 7.599], [7.662, 10.358, 10.765], [9.153, 5.465, 6.869], [6.512, 6.374, 12.555], [9.862, 1.542, 19.553], [6.089, 9.77, 7.079], [9.047, 9.76, 11.368], [5.312, 0.459, 12.51], [8.081, 5.749, 9.187], [10.495, 9.105, 11.153], [2.539, 2.841, 15.905], [5.876, 3.805, 6.459], [4.154, 0.737, 19.282], [6.367, 10.02, 11.677], [6.181, 6.123, 10.961], [0.895, 2.987, 10.772], [10.291, 7.312, 8.182], [7.688, 7.738, 7.657], [4.943, 3.433, 7.77], [8.013, 2.546, 13.179], [8.811, 6.591, 7.99], [9.366, 3.856, 6.716], [3.839, 0.305, 6.415], [3.53, 8.402, 11.054], [5.399, 0.698, 6.811], [0.571, 1.547, 11.104], [4.401, 4.452, 15.731], [10.543, 5.928, 13.577], [2.97, 8.889, 13.747], [2.83, 4.369, 15.39], [7.222, 2.518, 11.788], [5.242, 8.067, 8.869], [7.36, 3.881, 10.943], [0.936, 0.781, 15.088], [3.756, 8.474, 9.44], [8.5, 3.417, 5.327], [6.584, 8.789, 8.246], [6.463, 9.241, 16.203], [10.322, 7.527, 11.509], [1.533, 9.385, 7.266], [3.312, 3.668, 7.56], [7.314, 9.8, 9.295], [10.437, 3.342, 14.001], [0.505, 9.265, 9.659], [5.182, 1.82, 8.002], [0.771, 4.487, 13.312], [5.708, 2.003, 12.179], [8.425, 0.282, 17.277], [1.046, 8.33, 8.445], [0.871, 4.28, 11.695], [8.875, 9.666, 23.102], [5.377, 0.602, 24.629], [6.232, 4.614, 17.758], [5.12, 8.571, 14.783], [1.649, 1.019, 17.571], [5.055, 5.328, 19.282], [0.926, 8.474, 16.211], [5.089, 6.92, 20.748], [7.587, 7.75, 16.887], [10.622, 5.534, 22.82], [1.87, 4.415, 23.106], [3.625, 0.278, 22.817], [3.623, 5.526, 22.811], [0.596, 8.388, 18.445], [10.625, 0.284, 22.809], [3.248, 8.902, 18.774], [10.557, 5.464, 20.113], [7.124, 7.002, 24.202], [1.872, 0.6, 24.63], [1.988, 5.565, 16.153], [2.314, 7.269, 17.452], [1.87, 3.042, 24.58], [1.712, 4.236, 20.888], [7.031, 5.709, 19.904], [5.369, 3.044, 24.584], [7.063, 7.642, 20.553], [3.622, 3.0, 22.624], [9.243, 7.088, 20.225], [6.951, 0.583, 20.451], [8.871, 5.854, 24.636], [3.899, 8.215, 16.41], [10.822, 2.866, 19.607], [2.001, 9.434, 20.952], [2.234, 1.901, 20.552], [10.623, 8.257, 22.623], [7.123, 8.255, 22.619], [3.26, 7.744, 20.563], [10.624, 7.004, 24.208], [5.374, 5.853, 24.625], [9.168, 9.296, 17.222], [10.625, 3.008, 22.622], [9.271, 1.412, 18.067], [3.624, 6.999, 24.199], [3.624, 8.252, 22.615], [10.625, 1.75, 24.204], [7.125, 0.283, 22.812], [7.124, 1.748, 24.207], [4.25, 2.457, 20.559], [6.353, 2.312, 19.143], [8.875, 0.601, 24.63], [1.874, 9.666, 23.101], [3.624, 1.749, 24.208], [10.48, 8.655, 20.482], [5.845, 9.37, 20.541], [8.873, 8.296, 24.575], [2.25, 0.187, 19.246], [5.373, 8.294, 24.573], [8.876, 3.042, 24.577], [5.373, 4.411, 23.105], [7.124, 5.53, 22.814], [8.874, 4.418, 23.107], [10.691, 0.21, 19.858], [4.016, 3.554, 18.732], [9.579, 7.084, 16.875], [1.876, 8.294, 24.574], [5.375, 9.665, 23.101], [5.492, 1.327, 21.479], [5.281, 2.645, 17.38], [1.876, 5.853, 24.631], [5.247, 4.186, 20.94], [7.119, 3.004, 22.626], [8.536, 4.662, 15.647], [3.43, 6.422, 18.859], [10.548, 2.953, 16.481], [8.097, 6.793, 12.741], [5.137, 9.7, 17.907], [10.239, 5.003, 16.828], [6.541, 7.849, 18.509], [6.41, 4.798, 15.386], [8.592, 1.854, 20.48], [3.753, 0.282, 12.002], [1.03, 9.421, 14.462], [5.565, 7.538, 13.156], [7.159, 0.012, 18.317], [8.746, 2.646, 14.988], [9.038, 4.459, 21.034], [9.895, 8.445, 13.897], [8.581, 9.488, 20.912], [10.313, 8.332, 17.215], [1.406, 6.968, 20.676], [8.447, 0.804, 15.771], [7.73, 3.895, 19.631], [6.692, 2.83, 15.874], [9.182, 4.588, 18.461], [1.41, 2.984, 20.436]]}, "run_times": ["melt and quench of 2 cells with the learned potential PET-MAD, 64 runs (167 atoms): 2,121 to 6,222 s each on 4 vCPUs (AMD EPYC, Intel Xeon).", "r²SCAN relaxation, 128 runs (167 atoms): 126 to 1,137 s each on 16 vCPUs (AMD EPYC, Intel Xeon).", "HSE06 single point, 4 runs (167 atoms): 639 to 1,405 s each on 16 vCPUs (AMD EPYC, Intel Xeon)."]}